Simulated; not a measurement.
{"material": "amorphous Al₀.₉Ga₀.₁O₁.₅ on InAlAs₂", "family": "amorphous insulators on silicon, germanium and other cubic channels", "design": {"channel": "InAlAs2", "host": "Al", "guest": "Ga", "share": 0.1, "nitrogen": 0}, "what": "one periodic stack of amorphous Al₀.₉Ga₀.₁O₁.₅ and InAlAs₂(001), with two interfaces", "formula": "Al85Ga7In24As40O114", "method": "A stack is periodic, with two abrupt interfaces on InAlAs₂(001), and has no native oxide, interlayer, hydrogen or fixed charge. Both of the channel's faces end in Al and In. The insulator has just enough extra anions to take the electrons of the faces' cut bonds. The channel is an unstrained, ordered cell of eight atoms, and not a random alloy. The insulator was melted and quenched between the faces by the learned potential PET-MAD, with every mass set to 25 u, under restraints that keep the channel whole, its back bonds free of anions, the anions apart and the film unpolarised. Then r²SCAN relaxed it for up to about eight steps at one k-point, with the channel's inner planes held, and lined up the two sides by the potentials at their atoms. The insulator's edges are medians over 6 cells of the glass alone, which PET-MAD quenched and r²SCAN relaxed. They are from PBE0 with 1/ε∞ of exact exchange, in one snapshot of PET-MAD's zero-point and 300 K vibrations. The channel's edges are HSE06's at r²SCAN's lattice, with the valence edge raised as spin–orbit coupling raises r²SCAN's. The code is our DFT code, but for the channel's lattice and spin–orbit shift and the glass's ε∞, which are VASP's.", "check_against_measurements": {"summary": "This method failed its check, against internal photoemission from one group on 12 channels and photoemission from seven groups on silicon. Between channels, a change in the insulator's conduction edge over the channel's valence edge was 0.68 eV off (root mean square), where 0.5 was allowed and predicting no change gives 0.70. A change of insulator was 0.69 eV off for electrons, against 0.64, and 0.87 for holes, against 0.92. Without silica, both were about twice as far off as predicting no change. Against internal photoemission, the conduction edges of insulators other than silica lay 0.5 eV too low on silicon, on average, and 0.5 eV too high on germanium. Barriers for holes were 0.7 eV too high on average, and Al₂O₃'s and HfO₂'s on silicon 0.9 to 2.3 eV too high. Nine of the alloy channels weren't compared, SiGe among them. The channel's gap, which the barrier for electrons subtracts, is unchecked, as are the density, the permittivity and the bonds.", "properties": {}}, "caveats": ["The potential feels no long-range field, and it sets where the ions near the interface end up, and so the interface's dipole. Melting eight pairs again in r²SCAN moved their mean barriers by up to 0.7 eV, and the standard errors leave that out.", "A stack has a gap if r²SCAN gives it over 0.3 eV at its one k-point. The others are averaged in, and the mean is unsound if they are the majority.", "By our own rule, a cell is partly crystallised if its cations' strongest Bragg peak is over half a perfect crystal's. Glassy ones have 0.15 to 0.4 of it, and some lie between.", "The hybrid's gaps of these glasses can miss those of real films by about 2 eV either way. Silica's is 9.9 eV against a measured 8.9 (Afanas'ev and Stesmans, 2000)."], "against_photoemission": "This very pair wasn't compared. In the check's Al₂O₃ on InAlAs₂, the insulator's conduction edge over the channel's valence edge is 0.50 eV below one group's measured value, and the barrier for holes is 1.56 eV above what follows from that group's gap of the insulator. This design may miss by another amount.", "this_stack": {"electron_barrier_ev": 0.875, "hole_barrier_ev": 4.562, "r2scan_gap_at_one_k_point_ev": 1.632}, "mean_of_all_stacks": {"electron_barrier_ev": 1.444, "hole_barrier_ev": 3.992, "percent_with_a_gap": 100.0}, "partly_crystallised": false, "strongest_bragg_peak_of_the_cations": 0.216, "mean_atom_of_the_channel_faces": {"bonds_to_insulator_anions": 2.25, "bonds_to_insulator_cations": 0.312, "bonds_along_the_face": 0.0, "share_with_under_four_bonds": 0.0}, "largest_force_left_ev_angstrom": 0.092, "quench_ps": 13.8, "structure_from_learned_potential": {"lattice_angstrom": [[11.771, 0.0, 0.0], [0.0, 11.771, 0.0], [0.0, 0.0, 32.085]], "sites_fractional": [["Al", 0.0066, 0.9952, 0.4525], ["In", 0.204, 0.2246, 0.4611], ["Al", 0.9942, 0.4789, 0.4861], ["In", 0.2692, 0.7774, 0.4661], ["Al", 0.4973, 0.0143, 0.4512], ["In", 0.7079, 0.2309, 0.452], ["Al", 0.4725, 0.5247, 0.4616], ["In", 0.7864, 0.7837, 0.4547], ["As", 0.0995, 0.3804, 0.4177], ["As", 0.3743, 0.1416, 0.4121], ["As", 0.1226, 0.869, 0.4111], ["As", 0.3768, 0.6443, 0.4108], ["As", 0.5953, 0.3887, 0.4146], ["As", 0.8805, 0.1289, 0.4136], ["As", 0.6185, 0.8788, 0.4114], ["As", 0.9016, 0.6203, 0.4207], ["Al", 0.9998, 0.2547, 0.3681], ["In", 0.252, 0.0021, 0.3669], ["Al", 0.0013, 0.7439, 0.3686], ["In", 0.2454, 0.4978, 0.3702], ["Al", 0.4972, 0.2567, 0.3669], ["In", 0.7522, 0.002, 0.3654], ["Al", 0.5032, 0.7527, 0.3663], ["In", 0.7535, 0.5062, 0.3716], ["As", 0.1142, 0.125, 0.321], ["As", 0.3858, 0.375, 0.321], ["As", 0.1142, 0.625, 0.321], ["As", 0.3858, 0.875, 0.321], ["As", 0.6142, 0.125, 0.321], ["As", 0.8858, 0.375, 0.321], ["As", 0.6142, 0.625, 0.321], ["As", 0.8858, 0.875, 0.321], ["Al", 0.0, 0.0, 0.2752], ["In", 0.25, 0.25, 0.2752], ["Al", 0.0, 0.5, 0.2752], ["In", 0.25, 0.75, 0.2752], ["Al", 0.5, 0.0, 0.2752], ["In", 0.75, 0.25, 0.2752], ["Al", 0.5, 0.5, 0.2752], ["In", 0.75, 0.75, 0.2752], ["As", 0.1142, 0.375, 0.2293], ["As", 0.3858, 0.125, 0.2293], ["As", 0.1142, 0.875, 0.2293], ["As", 0.3858, 0.625, 0.2293], ["As", 0.6142, 0.375, 0.2293], ["As", 0.8858, 0.125, 0.2293], ["As", 0.6142, 0.875, 0.2293], ["As", 0.8858, 0.625, 0.2293], ["Al", 0.0, 0.25, 0.1834], ["In", 0.25, 0.0, 0.1834], ["Al", 0.0, 0.75, 0.1834], ["In", 0.25, 0.5, 0.1834], ["Al", 0.5, 0.25, 0.1834], ["In", 0.75, 0.0, 0.1834], ["Al", 0.5, 0.75, 0.1834], ["In", 0.75, 0.5, 0.1834], ["As", 0.1142, 0.125, 0.1376], ["As", 0.3858, 0.375, 0.1376], ["As", 0.1142, 0.625, 0.1376], ["As", 0.3858, 0.875, 0.1376], ["As", 0.6142, 0.125, 0.1376], ["As", 0.8858, 0.375, 0.1376], ["As", 0.6142, 0.625, 0.1376], ["As", 0.8858, 0.875, 0.1376], ["Al", 0.0059, 0.9966, 0.0885], ["In", 0.2635, 0.2369, 0.0934], ["Al", 0.9987, 0.4987, 0.0927], ["In", 0.2448, 0.7596, 0.089], ["Al", 0.4987, 0.0034, 0.0911], ["In", 0.7536, 0.2536, 0.0914], ["Al", 0.5048, 0.4994, 0.0934], ["In", 0.754, 0.7502, 0.0898], ["As", 0.1212, 0.3645, 0.0526], ["As", 0.3925, 0.1235, 0.04], ["As", 0.1045, 0.8676, 0.0377], ["As", 0.4073, 0.6443, 0.0486], ["As", 0.6012, 0.3624, 0.0503], ["As", 0.9018, 0.1389, 0.0432], ["As", 0.6246, 0.8918, 0.0457], ["As", 0.8801, 0.6091, 0.0445], ["Al", 0.0485, 0.2395, 0.9971], ["In", 0.2438, 0.006, 0.9965], ["Al", 0.991, 0.6698, 0.9851], ["In", 0.2675, 0.498, 0.0221], ["Al", 0.4994, 0.2206, 0.9806], ["In", 0.742, 0.0381, 0.0015], ["Al", 0.5427, 0.7558, 0.9972], ["In", 0.7021, 0.512, 0.0058], ["O", 0.7397, 0.2438, 0.9056], ["Al", 0.2595, 0.5221, 0.6123], ["O", 0.4198, 0.5397, 0.7667], ["O", 0.7113, 0.0439, 0.5536], ["O", 0.5758, 0.8887, 0.7173], ["O", 0.5671, 0.2247, 0.5905], ["Al", 0.8531, 0.0791, 0.5715], ["O", 0.7151, 0.7881, 0.515], ["O", 0.4678, 0.5687, 0.907], ["O", 0.7826, 0.9074, 0.7674], ["Al", 0.6958, 0.5523, 0.584], ["O", 0.0204, 0.0274, 0.8192], ["O", 0.5654, 0.3374, 0.7544], ["Al", 0.5092, 0.5273, 0.6473], ["Al", 0.5354, 0.7598, 0.6068], ["Al", 0.7977, 0.1738, 0.6677], ["O", 0.7919, 0.0889, 0.8535], ["Ga", 0.4625, 0.111, 0.6044], ["Al", 0.0587, 0.8823, 0.8387], ["Al", 0.7434, 0.1455, 0.8054], ["O", 0.0851, 0.757, 0.873], ["O", 0.9859, 0.9561, 0.7167], ["Al", 0.2119, 0.5784, 0.9429], ["Al", 0.9234, 0.9071, 0.9222], ["O", 0.1634, 0.6426, 0.4928], ["Al", 0.5957, 0.3251, 0.6283], ["Al", 0.5843, 0.7164, 0.5218], ["O", 0.3955, 0.2303, 0.9377], ["Al", 0.6908, 0.8922, 0.556], ["Al", 0.5504, 0.2796, 0.7058], ["O", 0.3975, 0.5591, 0.6176], ["Al", 0.5914, 0.0243, 0.6943], ["O", 0.7468, 0.7306, 0.8047], ["Al", 0.05, 0.7401, 0.6404], ["Al", 0.0139, 0.4119, 0.7962], ["Al", 0.645, 0.3461, 0.9281], ["O", 0.6069, 0.9676, 0.9092], ["Al", 0.4959, 0.0375, 0.8177], ["O", 0.3207, 0.3421, 0.7429], ["O", 0.3705, 0.2656, 0.8117], ["Ga", 0.2076, 0.4274, 0.7176], ["O", 0.9167, 0.2729, 0.6701], ["Al", 0.4032, 0.9269, 0.5343], ["Al", 0.2112, 0.8454, 0.5686], ["O", 0.7041, 0.5199, 0.8609], ["O", 0.2622, 0.6253, 0.8382], ["O", 0.8108, 0.629, 0.6039], ["O", 0.5299, 0.4397, 0.8173], ["Al", 0.7973, 0.5873, 0.8194], ["Al", 0.2829, 0.9121, 0.7893], ["O", 0.1017, 0.7347, 0.6954], ["O", 0.2117, 0.8829, 0.8367], ["O", 0.5304, 0.6475, 0.8317], ["Al", 0.4738, 0.7805, 0.8273], ["Al", 0.4122, 0.3904, 0.924], ["Al", 0.8519, 0.0075, 0.7348], ["O", 0.9932, 0.8067, 0.7928], ["O", 0.5321, 0.3623, 0.9668], ["O", 0.2184, 0.586, 0.5646], ["Al", 0.4644, 0.9339, 0.9122], ["O", 0.5641, 0.6184, 0.4847], ["O", 0.1487, 0.4076, 0.8246], ["O", 0.1223, 0.1303, 0.9693], ["O", 0.7466, 0.2912, 0.8211], ["Al", 0.6491, 0.8288, 0.7685], ["O", 0.1574, 0.312, 0.6784], ["O", 0.9967, 0.3977, 0.591], ["O", 0.7438, 0.0563, 0.698], ["O", 0.2564, 0.976, 0.6739], ["Al", 0.5049, 0.7545, 0.7031], ["Al", 0.9585, 0.8905, 0.5354], ["O", 0.5567, 0.8913, 0.8089], ["O", 0.4958, 0.379, 0.6687], ["Al", 0.1227, 0.34, 0.5597], ["O", 0.1877, 0.2288, 0.5286], ["O", 0.2717, 0.6977, 0.9191], ["O", 0.7898, 0.4558, 0.5624], ["Al", 0.8568, 0.2785, 0.8644], ["O", 0.3464, 0.1751, 0.637], ["Al", 0.9338, 0.0533, 0.8631], ["O", 0.1303, 0.6137, 0.9855], ["O", 0.401, 0.9345, 0.4798], ["Al", 0.423, 0.7021, 0.9178], ["O", 0.1223, 0.4312, 0.515], ["Al", 0.6047, 0.1424, 0.5339], ["O", 0.9902, 0.0301, 0.5526], ["Al", 0.9238, 0.5345, 0.5809], ["O", 0.1834, 0.8009, 0.6219], ["O", 0.8575, 0.1232, 0.7692], ["Al", 0.983, 0.6776, 0.9], ["Al", 0.2426, 0.5258, 0.5125], ["O", 0.3659, 0.473, 0.4933], ["Al", 0.0889, 0.1386, 0.9149], ["O", 0.6432, 0.6613, 0.9844], ["O", 0.7342, 0.4596, 0.9432], ["O", 0.2201, 0.5348, 0.6692], ["O", 0.5898, 0.1007, 0.48], ["Ga", 0.1355, 0.0856, 0.539], ["Al", 0.5526, 0.5122, 0.8662], ["O", 0.117, 0.53, 0.9022], ["O", 0.6716, 0.2562, 0.6697], ["O", 0.6282, 0.4668, 0.6204], ["O", 0.5877, 0.6479, 0.5717], ["Ga", 0.7013, 0.0882, 0.9114], ["Al", 0.6584, 0.3843, 0.7958], ["O", 0.6857, 0.2647, 0.5176], ["O", 0.1779, 0.9163, 0.751], ["O", 0.4725, 0.8065, 0.952], ["Al", 0.229, 0.6561, 0.7007], ["O", 0.2689, 0.1265, 0.7218], ["O", 0.1123, 0.0678, 0.4806], ["Al", 0.8113, 0.335, 0.5313], ["O", 0.9385, 0.5706, 0.9413], ["Ga", 0.2181, 0.2591, 0.6303], ["Al", 0.148, 0.0326, 0.7156], ["Al", 0.2125, 0.4963, 0.8603], ["Al", 0.3022, 0.847, 0.6521], ["O", 0.6055, 0.1113, 0.796], ["O", 0.9012, 0.4116, 0.8864], ["O", 0.4083, 0.8093, 0.876], ["Al", 0.0324, 0.2808, 0.7054], ["O", 0.2132, 0.1754, 0.8851], ["O", 0.4346, 0.0492, 0.869], ["O", 0.4102, 0.8326, 0.6172], ["O", 0.9622, 0.7774, 0.9443], ["O", 0.9248, 0.808, 0.652], ["Al", 0.3124, 0.6299, 0.7855], ["O", 0.9621, 0.2781, 0.8144], ["Al", 0.8057, 0.5268, 0.9017], ["O", 0.0324, 0.6325, 0.6027], ["O", 0.0379, 0.9928, 0.903], ["Al", 0.3005, 0.1847, 0.7706], ["O", 0.035, 0.3296, 0.9555], ["O", 0.9001, 0.8882, 0.8614], ["Al", 0.345, 0.123, 0.9049], ["O", 0.7002, 0.5209, 0.7793], ["O", 0.8614, 0.1155, 0.6245], ["O", 0.9197, 0.9019, 0.4831], ["O", 0.8761, 0.229, 0.5625], ["O", 0.2364, 0.3806, 0.5954], ["Ga", 0.8144, 0.7822, 0.6163], ["O", 0.8635, 0.6461, 0.8717], ["O", 0.4719, 0.0616, 0.5515], ["O", 0.8896, 0.3756, 0.4889], ["O", 0.497, 0.1404, 0.7118], ["Al", 0.9529, 0.2568, 0.6108], ["O", 0.0521, 0.151, 0.7315], ["O", 0.5347, 0.8462, 0.5477], ["Al", 0.0904, 0.6533, 0.5446], ["Ga", 0.0469, 0.8262, 0.7388], ["O", 0.2118, 0.5894, 0.7487], ["O", 0.6255, 0.144, 0.9681], ["O", 0.8448, 0.8825, 0.5705], ["O", 0.9246, 0.5241, 0.8039], ["O", 0.3667, 0.0353, 0.7877], ["O", 0.9645, 0.581, 0.529], ["O", 0.5694, 0.7049, 0.75], ["O", 0.9673, 0.1865, 0.8877], ["O", 0.5396, 0.3759, 0.8912], ["O", 0.3134, 0.7992, 0.533], ["O", 0.4952, 0.022, 0.651], ["O", 0.5514, 0.6729, 0.6601], ["O", 0.246, 0.9897, 0.5616], ["O", 0.6676, 0.8388, 0.6107], ["Al", 0.0036, 0.4391, 0.9243], ["Al", 0.2369, 0.2799, 0.8415], ["Al", 0.5612, 0.5821, 0.7827], ["O", 0.3477, 0.7525, 0.6955], ["O", 0.0588, 0.3915, 0.742], ["Al", 0.4286, 0.3825, 0.7801], ["Al", 0.2372, 0.7575, 0.8684], ["O", 0.0938, 0.2055, 0.6008], ["O", 0.3591, 0.7767, 0.7892], ["O", 0.3401, 0.9993, 0.9375], ["O", 0.1727, 0.1905, 0.8], ["Al", 0.851, 0.8326, 0.8107], ["O", 0.0764, 0.8058, 0.5475], ["Al", 0.0228, 0.1577, 0.7884], ["O", 0.3045, 0.3916, 0.8788], ["O", 0.8218, 0.0026, 0.9406], ["O", 0.3065, 0.4715, 0.9574], ["Al", 0.3674, 0.0867, 0.6823]]}, "structure_after_r2scan": {"lattice_angstrom": [[11.771, 0.0, 0.0], [0.0, 11.771, 0.0], [0.0, 0.0, 32.085]], "sites_fractional": [["Al", 0.0002, 0.9874, 0.4529], ["In", 0.1959, 0.2125, 0.4612], ["Al", 0.99, 0.4679, 0.4855], ["In", 0.2609, 0.7722, 0.4643], ["Al", 0.4943, 0.004, 0.4487], ["In", 0.6998, 0.2192, 0.4518], ["Al", 0.4704, 0.514, 0.4599], ["In", 0.782, 0.7731, 0.4539], ["As", 0.0981, 0.3741, 0.4179], ["As", 0.3699, 0.1374, 0.4128], ["As", 0.1176, 0.8655, 0.4103], ["As", 0.3743, 0.6396, 0.4108], ["As", 0.5935, 0.3804, 0.4141], ["As", 0.8772, 0.126, 0.4149], ["As", 0.6194, 0.8718, 0.4104], ["As", 0.8996, 0.6125, 0.4203], ["Al", 0.9963, 0.2512, 0.3681], ["In", 0.249, 0.9991, 0.3666], ["Al", 0.9967, 0.7398, 0.3682], ["In", 0.2425, 0.4946, 0.3702], ["Al", 0.4933, 0.2517, 0.3665], ["In", 0.7513, 1.0, 0.3654], ["Al", 0.5004, 0.749, 0.366], ["In", 0.7506, 0.5018, 0.3715], ["As", 0.1142, 0.125, 0.321], ["As", 0.3858, 0.375, 0.321], ["As", 0.1142, 0.625, 0.321], ["As", 0.3858, 0.875, 0.321], ["As", 0.6142, 0.125, 0.321], ["As", 0.8858, 0.375, 0.321], ["As", 0.6142, 0.625, 0.321], ["As", 0.8858, 0.875, 0.321], ["Al", 0.0, 0.0, 0.2752], ["In", 0.25, 0.25, 0.2752], ["Al", 0.0, 0.5, 0.2752], ["In", 0.25, 0.75, 0.2752], ["Al", 0.5, 0.0, 0.2752], ["In", 0.75, 0.25, 0.2752], ["Al", 0.5, 0.5, 0.2752], ["In", 0.75, 0.75, 0.2752], ["As", 0.1142, 0.375, 0.2293], ["As", 0.3858, 0.125, 0.2293], ["As", 0.1142, 0.875, 0.2293], ["As", 0.3858, 0.625, 0.2293], ["As", 0.6142, 0.375, 0.2293], ["As", 0.8858, 0.125, 0.2293], ["As", 0.6142, 0.875, 0.2293], ["As", 0.8858, 0.625, 0.2293], ["Al", 0.0, 0.25, 0.1834], ["In", 0.25, 0.0, 0.1834], ["Al", 0.0, 0.75, 0.1834], ["In", 0.25, 0.5, 0.1834], ["Al", 0.5, 0.25, 0.1834], ["In", 0.75, 0.0, 0.1834], ["Al", 0.5, 0.75, 0.1834], ["In", 0.75, 0.5, 0.1834], ["As", 0.1142, 0.125, 0.1376], ["As", 0.3858, 0.375, 0.1376], ["As", 0.1142, 0.625, 0.1376], ["As", 0.3858, 0.875, 0.1376], ["As", 0.6142, 0.125, 0.1376], ["As", 0.8858, 0.375, 0.1376], ["As", 0.6142, 0.625, 0.1376], ["As", 0.8858, 0.875, 0.1376], ["Al", 0.0055, 0.9951, 0.088], ["In", 0.2625, 0.2365, 0.0929], ["Al", 0.9992, 0.4969, 0.0924], ["In", 0.2445, 0.7577, 0.0892], ["Al", 0.4996, 0.0005, 0.091], ["In", 0.7499, 0.2564, 0.0916], ["Al", 0.5066, 0.4978, 0.0931], ["In", 0.7552, 0.7473, 0.0904], ["As", 0.1184, 0.3609, 0.0501], ["As", 0.3873, 0.1143, 0.0396], ["As", 0.0985, 0.8577, 0.0376], ["As", 0.4068, 0.642, 0.0474], ["As", 0.5944, 0.3576, 0.0491], ["As", 0.8974, 0.1374, 0.0425], ["As", 0.6209, 0.882, 0.0455], ["As", 0.8755, 0.6022, 0.0441], ["Al", 0.0475, 0.2293, 0.9968], ["In", 0.2385, 0.9922, 0.9969], ["Al", 0.9865, 0.6532, 0.9842], ["In", 0.2731, 0.4888, 0.0216], ["Al", 0.4887, 0.1954, 0.9778], ["In", 0.7382, 0.0284, 0.0028], ["Al", 0.5406, 0.7472, 0.9956], ["In", 0.6978, 0.5068, 0.0049], ["O", 0.7281, 0.2268, 0.9049], ["Al", 0.2555, 0.5074, 0.6116], ["O", 0.4115, 0.5209, 0.7651], ["O", 0.7002, 0.0272, 0.5531], ["O", 0.5664, 0.8696, 0.7158], ["O", 0.5548, 0.2038, 0.5884], ["Al", 0.8387, 0.0675, 0.5721], ["O", 0.7176, 0.7694, 0.5155], ["O", 0.4685, 0.5605, 0.9062], ["O", 0.7718, 0.8882, 0.7676], ["Al", 0.6907, 0.5337, 0.5851], ["O", 0.0121, 0.0088, 0.8193], ["O", 0.5575, 0.319, 0.7535], ["Al", 0.5038, 0.5045, 0.6474], ["Al", 0.5318, 0.7348, 0.6084], ["Al", 0.789, 0.1542, 0.6679], ["O", 0.7844, 0.0687, 0.8532], ["Ga", 0.4476, 0.0898, 0.6026], ["Al", 0.0488, 0.8622, 0.8376], ["Al", 0.7339, 0.1242, 0.8056], ["O", 0.0761, 0.7368, 0.8726], ["O", 0.9751, 0.9381, 0.7164], ["Al", 0.2061, 0.557, 0.9418], ["Al", 0.9163, 0.8956, 0.9247], ["O", 0.1625, 0.638, 0.493], ["Al", 0.5856, 0.3023, 0.627], ["Al", 0.5885, 0.6954, 0.5213], ["O", 0.3843, 0.2077, 0.9355], ["Al", 0.686, 0.8742, 0.5561], ["Al", 0.5404, 0.2596, 0.7054], ["O", 0.3952, 0.5375, 0.6164], ["Al", 0.5812, 0.0062, 0.6939], ["O", 0.7378, 0.7111, 0.8038], ["Al", 0.0448, 0.7266, 0.6401], ["Al", 0.0059, 0.3942, 0.7951], ["Al", 0.6354, 0.331, 0.9274], ["O", 0.595, 0.9521, 0.9018], ["Al", 0.4862, 0.0184, 0.8174], ["O", 0.3138, 0.3245, 0.741], ["O", 0.3615, 0.2465, 0.8099], ["Ga", 0.1995, 0.4088, 0.7166], ["O", 0.9063, 0.2571, 0.6696], ["Al", 0.4128, 0.9049, 0.5295], ["Al", 0.196, 0.8494, 0.5696], ["O", 0.6957, 0.4986, 0.8587], ["O", 0.2537, 0.606, 0.837], ["O", 0.8048, 0.6117, 0.605], ["O", 0.5195, 0.4218, 0.8165], ["Al", 0.7878, 0.5681, 0.8178], ["Al", 0.2738, 0.8928, 0.7885], ["O", 0.0945, 0.7182, 0.695], ["O", 0.2012, 0.8615, 0.8353], ["O", 0.5213, 0.6291, 0.8299], ["Al", 0.4635, 0.7615, 0.8268], ["Al", 0.4025, 0.3641, 0.9232], ["Al", 0.8413, 0.9879, 0.7351], ["O", 0.9823, 0.7885, 0.7921], ["O", 0.5228, 0.3363, 0.9651], ["O", 0.2154, 0.5752, 0.5645], ["Al", 0.4538, 0.9187, 0.9107], ["O", 0.5673, 0.6024, 0.4829], ["O", 0.1412, 0.3886, 0.8232], ["O", 0.1197, 0.1168, 0.9707], ["O", 0.7367, 0.271, 0.8205], ["Al", 0.6393, 0.8091, 0.7682], ["O", 0.1465, 0.2953, 0.6769], ["O", 0.9873, 0.3869, 0.5895], ["O", 0.7338, 0.0371, 0.698], ["O", 0.2509, 0.9565, 0.6739], ["Al", 0.4972, 0.7354, 0.7024], ["Al", 0.9475, 0.8805, 0.5345], ["O", 0.5453, 0.8717, 0.8075], ["O", 0.4874, 0.3578, 0.6677], ["Al", 0.1137, 0.3342, 0.5588], ["O", 0.1739, 0.2224, 0.528], ["O", 0.2648, 0.6773, 0.9182], ["O", 0.7842, 0.4474, 0.5593], ["Al", 0.8445, 0.2614, 0.8637], ["O", 0.3361, 0.1587, 0.6359], ["Al", 0.9273, 0.0365, 0.8638], ["O", 0.1248, 0.5969, 0.9837], ["O", 0.4033, 0.914, 0.4755], ["Al", 0.4156, 0.6889, 0.918], ["O", 0.1189, 0.4254, 0.5142], ["Al", 0.5961, 0.1295, 0.5338], ["O", 0.9688, 0.0242, 0.5488], ["Al", 0.9178, 0.5244, 0.5792], ["O", 0.1777, 0.7871, 0.6213], ["O", 0.8478, 0.1034, 0.7692], ["Al", 0.968, 0.6665, 0.8997], ["Al", 0.2396, 0.5188, 0.5118], ["O", 0.3626, 0.4663, 0.4919], ["Al", 0.0734, 0.141, 0.9176], ["O", 0.6421, 0.6551, 0.9808], ["O", 0.7241, 0.4456, 0.9421], ["O", 0.2136, 0.5192, 0.6677], ["O", 0.5823, 0.0897, 0.4796], ["Ga", 0.1162, 0.083, 0.5414], ["Al", 0.5435, 0.4967, 0.8655], ["O", 0.1149, 0.5035, 0.9014], ["O", 0.6608, 0.2336, 0.6685], ["O", 0.6221, 0.4437, 0.6195], ["O", 0.5834, 0.6282, 0.5714], ["Ga", 0.6901, 0.0694, 0.9111], ["Al", 0.6482, 0.3655, 0.7961], ["O", 0.6788, 0.2517, 0.517], ["O", 0.1679, 0.8989, 0.7506], ["O", 0.4668, 0.7962, 0.9506], ["Al", 0.2205, 0.638, 0.7004], ["O", 0.2586, 0.1105, 0.7206], ["O", 0.1063, 0.0572, 0.4816], ["Al", 0.8046, 0.3227, 0.5308], ["O", 0.9348, 0.5528, 0.9395], ["Ga", 0.2073, 0.2418, 0.6287], ["Al", 0.1395, 0.0148, 0.715], ["Al", 0.2069, 0.4758, 0.859], ["Al", 0.2978, 0.8288, 0.6515], ["O", 0.596, 0.092, 0.7955], ["O", 0.8915, 0.3944, 0.8851], ["O", 0.3967, 0.7922, 0.8748], ["Al", 0.0231, 0.2637, 0.705], ["O", 0.1982, 0.1624, 0.8848], ["O", 0.4159, 0.0308, 0.867], ["O", 0.4103, 0.8111, 0.6187], ["O", 0.9522, 0.7621, 0.9442], ["O", 0.919, 0.7924, 0.652], ["Al", 0.3042, 0.6108, 0.7845], ["O", 0.9528, 0.2612, 0.8119], ["Al", 0.7963, 0.5091, 0.9002], ["O", 0.0262, 0.6217, 0.6014], ["O", 0.0245, 0.9861, 0.9061], ["Al", 0.2922, 0.1634, 0.7699], ["O", 0.0333, 0.2984, 0.9483], ["O", 0.8952, 0.8691, 0.8617], ["Al", 0.3272, 0.1019, 0.9036], ["O", 0.6907, 0.5007, 0.7778], ["O", 0.8522, 0.0953, 0.6252], ["O", 0.9129, 0.8904, 0.4816], ["O", 0.8571, 0.2193, 0.5657], ["O", 0.2268, 0.3669, 0.5953], ["Ga", 0.8092, 0.766, 0.6163], ["O", 0.8521, 0.6288, 0.8706], ["O", 0.4603, 0.0413, 0.5495], ["O", 0.8907, 0.3597, 0.4899], ["O", 0.4866, 0.121, 0.7117], ["Al", 0.9421, 0.2467, 0.6111], ["O", 0.0427, 0.133, 0.7307], ["O", 0.5343, 0.8254, 0.5447], ["Al", 0.0868, 0.6452, 0.5447], ["Ga", 0.0373, 0.809, 0.7382], ["O", 0.2034, 0.5693, 0.7478], ["O", 0.6136, 0.1163, 0.9662], ["O", 0.8381, 0.8679, 0.5712], ["O", 0.9153, 0.5059, 0.8021], ["O", 0.3581, 0.0155, 0.7859], ["O", 0.9613, 0.5718, 0.5278], ["O", 0.5626, 0.6852, 0.7487], ["O", 0.9555, 0.1732, 0.8853], ["O", 0.5297, 0.3609, 0.8904], ["O", 0.2991, 0.8079, 0.5337], ["O", 0.4863, 0.0071, 0.65], ["O", 0.547, 0.6493, 0.6604], ["O", 0.2126, 0.9943, 0.571], ["O", 0.6606, 0.8183, 0.6102], ["Al", 0.9977, 0.4199, 0.9219], ["Al", 0.228, 0.2604, 0.8403], ["Al", 0.5527, 0.5631, 0.7814], ["O", 0.3403, 0.7324, 0.6947], ["O", 0.051, 0.3749, 0.741], ["Al", 0.4196, 0.3636, 0.779], ["Al", 0.2284, 0.7378, 0.8681], ["O", 0.0801, 0.1935, 0.5996], ["O", 0.3497, 0.7576, 0.788], ["O", 0.329, 0.9802, 0.9365], ["O", 0.1641, 0.1708, 0.7989], ["Al", 0.8406, 0.8141, 0.8113], ["O", 0.0665, 0.7981, 0.5473], ["Al", 0.0136, 0.1388, 0.788], ["O", 0.2997, 0.3714, 0.8767], ["O", 0.8074, 0.984, 0.9413], ["O", 0.3035, 0.4521, 0.9561], ["Al", 0.3574, 0.0701, 0.6814]]}, "definitions": "The barrier for holes is the channel's valence edge less the insulator's, and that for electrons is the insulator's conduction edge less the channel's. By our own rule, the glass's valence edge passes over one filled level for every 20 anions, which in oxides usually puts it 0.2 to 0.7 eV under the highest, and with nitrogen can put it further. Its conduction edge passes over up to as many empty levels that are spread over fewer than ten atoms.", "run_times": ["r²SCAN and HSE06 on the channel's crystal in our DFT code (8 atoms): 322 s on 16 vCPUs (Intel Xeon).", "melt, quench and vibrations of the glass with PET-MAD, 6 runs (125 atoms): 2,882 to 3,469 s each on 4 vCPUs (AMD EPYC).", "r²SCAN relaxation of the glass in our DFT code, 6 runs (125 atoms): 82 to 259 s each on 16 vCPUs (AMD EPYC).", "levels of the glass in our DFT code, once with HSE06 and twice with dielectric-dependent PBE0, 6 runs (125 atoms): 186 to 327 s each on 16 vCPUs (AMD EPYC).", "melt and quench of the insulator on the channel with PET-MAD, 10 runs (270 atoms): 1,144 to 2,047 s each on 16 vCPUs (AMD EPYC).", "r²SCAN relaxation of the stack in our DFT code, 10 runs (270 atoms): 190 to 489 s each on 16 vCPUs (AMD EPYC, Intel Xeon)."]}